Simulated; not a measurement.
{"formula": "Mg6ZnIn", "space_group": "P-6m2", "property": "relaxed structure and formation energy", "method": {"name": "r²SCAN", "program": "dft", "known_error": "On alloys and other crystals with few anions or none in our tests, it missed measured formation enthalpies by 0.05 eV per atom and volumes by 1.5% on average. Its competing phases and elements may have used any of our builds. Put on one zero, their energies agreed within 0.13 meV per atom in nine of ten, but about one magnetic run in fifty ended in another state."}, "notes": ["A learned potential took the relaxation's first steps, and DFT finished it. No distortion of lower symmetry was looked for, except any that an order of spins or orbitals brings, so the crystal may be unstable against one.", "The hull is built from a list of measured and predicted phases of these elements, in the same method. Most of those were relaxed by a learned potential and then loosely by DFT, which in a few left the potential's cell as it was.", "The states at the Fermi level are averaged over about 0.1 eV.", "A label such as Mg1 counts that element's sites, in the structure's order.", "The formation energy is relative to hcp Mg, hcp Zn and tetragonal In."], "values": {"formation_energy_eV_per_atom": -0.061, "energy_above_hull_meV_per_atom": 25, "cohesive_energy_eV_per_atom": 1.83, "band_gap_eV": 0.0, "states_at_fermi_level_per_eV_per_atom": 0.33, "unenhanced_sommerfeld_coefficient_mJ_per_K2_per_mol_of_atoms": 0.79, "density_g_per_cm3": 3.23, "volume_Å3_per_atom": 20.97, "magnetic_order": "none", "dimensions_of_bonding": 3, "is_polar": false, "nearest_neighbours_Å": {"Mg–Mg": 3.03, "Mg–Zn": 3.05, "Mg–In": 3.08}, "neighbours": {"Mg1": "2 In at 3.08 Å, 8 Mg (4 at 3.09, 2 at 3.10 and 2 at 3.13 Å) and 2 Zn at 3.12 Å [anticuboctahedron]", "Mg2": "8 Mg (2 at 3.03, 4 at 3.09 and 2 at 3.20 Å), 2 Zn at 3.05 Å and 2 In at 3.12 Å [anticuboctahedron]", "Zn": "12 Mg (6 at 3.05 and 6 at 3.12 Å) [anticuboctahedron]", "In": "12 Mg (6 at 3.08 and 6 at 3.12 Å) [anticuboctahedron]"}, "lowest_mixture_of_other_formulas": [{"formula": "Mg3In", "space_group": "Pm-3m", "share_of_atoms": 0.5, "formation_energy_eV_per_atom": -0.111, "structure_is_from": "the Materials Project"}, {"formula": "Mg", "share_of_atoms": 0.312}, {"formula": "MgZn2", "space_group": "P6_3/mmc", "share_of_atoms": 0.188, "formation_energy_eV_per_atom": -0.165, "structure_is_from": "the Materials Project"}], "energy_above_that_mixture_meV_per_atom": 25}, "structure": {"cell": {"a": 6.234, "c": 4.984}, "sites": [["Mg", "3j", 0.5007, 0.4993, 0], ["Mg", "3k", 0.8378, 0.1622, 0.5], ["Zn", "1a", 0, 0, 0], ["In", "1d", "1/3", "2/3", 0.5]], "relaxed_in": "r²SCAN", "before_relaxation": {"source": "a calculated one from the Open Quantum Materials Database", "space_group": "P-6m2", "cell": {"a": 6.234, "c": 5.105}, "sites": [["Mg", "3j", 0.5009, 0.4991, 0], ["Mg", "3k", 0.8371, 0.1629, 0.5], ["Zn", "1a", 0, 0, 0], ["In", "1d", "1/3", "2/3", 0.5]]}}, "notes_on_the_results": {"notes": ["Another structure of this formula, one from Alexandria in space group P4/mmm, lies 10 meV per atom above the crystal.", "No moments survive from a start with parallel spins."]}, "run_times": {"relaxation_and_ground_state": ["The learned potential PET-MAD, first guess at the structure, which DFT may not use (8 atoms): 9 s on 4 vCPUs (Intel Xeon).", "r²SCAN single point, 4 runs (8 atoms): from 10 s (252 k-points, light settings) to 16 s (80 k-points, spin-polarised) on 4 vCPUs, summing to 50 s.", "r²SCAN relaxation (8 atoms, 288 k-points, 4 steps): 23 s on 4 vCPUs (Intel Xeon).", "r²SCAN relaxation (8 atoms, 640 k-points, 4 steps): 8 s on 16 vCPUs (Intel Xeon).", "r²SCAN single point with band energies (8 atoms, 392 k-points, bands at 136 k-points): 19 s on 4 vCPUs (Intel Xeon).", "Together these used 8.9 vCPU-minutes."]}}